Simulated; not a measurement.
{"material": "amorphous SiO₂/largely crystalline HfO₂ with an oxide layer of V, at 10.9×10¹⁴ cations/cm²", "family": "thinner and thicker dipole layers between amorphous silica and largely crystalline hafnia", "design": {"dopant": "V", "codopant": null, "share": 50, "cations": 12}, "added_cations_1e14_per_cm2": {"V": 10.88}, "method": "Learned potentials made this structure. NEP89 quenched the two films, and PET-MAD relaxed them, and then, with every mass set to 25 u, melted the middle of the stack at 5000 K, held it at 3200 K for 4.5 ps, cooled it to 1400 K in 9 ps and then to 100 K, and relaxed it. r²SCAN at 500 eV (PAW, Γ point, dipole correction) then relaxed it for up to 12 steps, towards 0.12 eV/Å. Atoms tagged 0 stayed where the potentials put them, and those tagged 2 moved as one body. The undoped stacks' and crystalline oxides' values were calculated beforehand in the DFT code, with the same PAW files. A threshold shift is the vacuum step of a blank, which is the same stack with a layer of HfO₂, less this stack's. Each film's order is measured by the strongest Bragg peak of its outermost 12 cations, which is 1 in a perfect crystal. With only that many atoms, even a glass has a sizeable peak by chance. They are mostly atoms that are held during the melt, so either film can be less ordered nearer the layer. A cell counts only if a chain of bonds to oxygen joins the silica to the hafnia. By our own rule, a bond is within 1.25 times the sum of two covalent radii, or 3.1 Å for Ag, Cd, Hg, Tl, Pb, Bi and Po. This test wasn't applied to the blank's cells, or to those of the check against measurements. The blank's layer has as many cations as this one. What HSE06 adds to the blank is taken from a blank with eight.", "check_against_measurements": "At this dose the method failed its check. With La, Al and Y, mean shifts from the blank were 0.37 V off, where predicting no shift gives 0.29, though the three came out in the measured order. From the stack with no layer, which wasn't the check's zero, they were 0.20 V off. The measured values were interpolated or scaled from other doses, and the other elements and quantities are unchecked at this one. No measured shift was compared for V.", "limits": "There is no silicon channel, gate metal or fixed charge, and the layer was put at the interface by hand. The potentials have no explicit long-range electrostatics. PET-MAD's energies favour large dipoles more than r²SCAN's do, so it probably exaggerates differences between layers. The slab's free faces can set its gap. The melt's height is fixed by an assumed volume for each oxide, which the added thickness mostly repeats.", "zero_of_the_shifts": "The blank only adds HfO₂ to HfO₂, which should shift nothing, yet its vacuum step lies 0.41 ± 0.05 V from that of the stack with no layer, for an unknown cause. So the zero of these shifts is unsure by about that much, and those from the blank were mostly more negative than the measured ones.", "threshold_shift_of_all_cells_V": {"mean": -0.652, "standard_error": 0.079, "cells": 111, "mean_from_the_stack_with_no_layer": -0.259}, "r2SCAN": {"vacuum_step_hafnia_less_silica_eV": -1.965, "slab_gap_eV": 1.917, "highest_filled_state_shares": {"Si": 0.0, "O": 0.94, "Hf": 0.06, "V": 0.0}, "lowest_empty_state_shares": {"Si": 0.0, "O": 0.2, "Hf": 0.0, "V": 0.79}, "threshold_shift_V": -0.285, "largest_force_left_eV_per_angstrom": 0.117, "dopants": {"V": {"effective_coordination_number": 4.03, "oxygen_bond_angstrom": 1.739, "share_of_its_oxygens_on_Si": 0.26, "share_of_its_oxygens_on_Hf": 0.44}}, "strongest_Bragg_peak_of_the_outermost": {"Hf": 1.0, "Si": 0.67}, "fewest_bonds_to_cut_to_part_the_films": 4, "Si_O_Si_bridges": 43, "oxygens_on_one_Si": 11, "O_O_bonds": 0}, "structure_from_the_learned_potentials": {"cell_angstrom": [10.5, 10.5, 32.0], "elements": "Si O O O O Si Si O O O Si O Si O O Si Si O Si Si O O O O O O O Si O O Si O O O O O O O Si O Si Si O O Si O Si O O O O Si O O O O Si O O O Si O O Si O O Si O O Si Si Si O Hf Hf O O O O O O O O Hf O Hf O O O O O Hf O Hf O Hf O O O O O Hf Hf O O Hf Hf O O O O O Hf Hf O O O O Hf Hf O O O O Hf Hf O O O O Hf Hf O O Hf Hf O Hf Hf O O O Hf O O V V V O O O V O V V O O O O O V O O O O O V O V O V O O V O O O O O O O V O O O O", "tags": "000001011011011100101010101100101100001101100101011011011110000110100100221222121111112221212121122121112212111222111122122112111222222112212211111111111111111111111111111111111111111111", "positions_angstrom": [[2.89, 8.423, 5.94], [7.888, 6.806, 6.288], [8.286, 2.009, 7.267], [9.665, 8.575, 5.792], [4.387, 8.602, 5.365], [10.25, 3.177, 12.639], [6.776, 9.222, 8.822], [4.367, 3.992, 9.499], [4.448, 4.494, 14.063], [8.072, 8.752, 7.958], [8.587, 0.96, 12.607], [0.256, 8.616, 11.774], [1.938, 3.24, 7.007], [6.894, 0.027, 9.779], [10.251, 8.058, 14.256], [9.582, 8.634, 12.873], [1.843, 8.073, 8.481], [3.144, 2.26, 6.528], [7.015, 7.328, 11.289], [1.388, 6.0, 6.482], [5.725, 2.081, 10.728], [4.971, 0.527, 5.775], [9.192, 6.982, 16.885], [1.742, 9.541, 5.583], [10.454, 5.806, 10.686], [8.966, 5.626, 8.477], [8.229, 7.966, 12.222], [0.56, 8.825, 15.469], [0.643, 9.047, 7.94], [0.4, 2.81, 6.703], [9.799, 2.063, 10.068], [2.182, 4.626, 6.244], [3.095, 8.736, 12.419], [4.043, 6.572, 16.09], [7.006, 9.18, 5.53], [5.868, 2.868, 6.219], [1.496, 6.551, 8.013], [10.315, 5.756, 6.184], [1.808, 8.159, 11.625], [6.616, 8.033, 9.894], [8.16, 8.385, 6.363], [6.179, 0.586, 11.139], [0.581, 4.529, 13.02], [10.125, 0.452, 6.312], [8.85, 5.644, 6.853], [0.465, 2.58, 11.143], [0.329, 9.528, 6.402], [2.15, 8.107, 10.044], [4.987, 1.571, 8.279], [9.126, 3.372, 9.428], [1.788, 6.718, 12.359], [9.874, 1.693, 7.284], [8.991, 1.065, 11.027], [5.082, 10.0, 11.613], [2.157, 7.042, 5.505], [5.285, 2.69, 19.042], [4.696, 8.73, 12.543], [2.308, 4.691, 10.96], [5.603, 7.442, 12.109], [5.635, 9.435, 7.695], [4.702, 1.822, 6.686], [6.578, 3.609, 8.581], [3.113, 8.473, 7.557], [1.129, 5.41, 11.775], [7.501, 5.849, 10.839], [1.97, 3.516, 8.592], [2.862, 3.656, 9.905], [10.328, 1.296, 8.769], [8.047, 4.34, 6.389], [5.42, 2.778, 9.309], [7.188, 3.207, 7.111], [5.518, 9.542, 6.081], [3.271, 2.259, 24.808], [10.271, 0.789, 26.201], [6.082, 8.685, 18.502], [6.767, 2.259, 24.812], [5.016, 4.746, 26.577], [5.022, 7.187, 26.628], [3.056, 1.226, 17.924], [5.023, 9.996, 26.574], [1.778, 3.264, 18.428], [6.925, 3.426, 21.209], [5.022, 6.123, 22.781], [6.677, 10.075, 22.473], [1.177, 2.36, 15.856], [6.743, 5.016, 22.482], [10.268, 4.787, 24.62], [10.265, 7.51, 24.815], [10.276, 10.038, 24.616], [6.132, 5.815, 20.565], [1.524, 9.993, 26.571], [1.542, 7.735, 21.544], [3.268, 4.787, 24.622], [10.426, 5.075, 22.485], [10.269, 2.261, 24.814], [3.165, 10.467, 22.54], [8.389, 0.959, 23.047], [3.269, 7.508, 24.818], [8.517, 4.746, 26.576], [6.969, 8.622, 16.394], [6.773, 7.506, 24.809], [5.085, 2.376, 21.111], [3.19, 4.935, 22.553], [3.244, 8.967, 21.205], [1.523, 1.935, 26.624], [3.272, 0.789, 26.199], [10.314, 0.016, 22.528], [8.515, 7.191, 26.635], [1.42, 10.12, 14.877], [5.102, 8.836, 22.96], [3.455, 3.86, 20.698], [3.275, 10.033, 24.617], [6.769, 6.04, 26.204], [8.517, 3.376, 25.103], [4.904, 3.577, 22.855], [7.591, 3.99, 18.45], [4.986, 0.904, 22.584], [10.364, 9.174, 21.009], [6.768, 0.791, 26.203], [8.519, 8.626, 25.1], [9.666, 1.693, 21.041], [1.517, 4.743, 26.576], [8.523, 9.999, 26.568], [1.507, 3.781, 23.004], [3.005, 7.561, 17.678], [1.518, 8.624, 25.1], [6.919, 1.048, 21.026], [6.64, 8.603, 20.819], [1.498, 6.292, 23.008], [5.017, 1.939, 26.63], [5.018, 3.378, 25.102], [5.022, 8.624, 25.101], [1.513, 7.185, 26.63], [6.77, 10.036, 24.619], [10.264, 6.039, 26.206], [4.823, 7.518, 21.29], [8.353, 6.196, 22.358], [1.52, 3.377, 25.1], [3.266, 6.038, 26.207], [0.814, 4.447, 20.595], [8.517, 1.939, 26.63], [6.77, 4.784, 24.621], [8.756, 7.835, 21.018], [1.486, 0.987, 22.593], [4.558, 7.627, 19.241], [2.486, 2.657, 16.86], [2.143, 4.455, 19.602], [5.45, 7.802, 15.568], [1.513, 0.096, 11.111], [9.235, 10.159, 13.276], [5.842, 3.722, 16.278], [8.649, 8.447, 17.068], [1.454, 9.014, 23.057], [7.146, 5.56, 19.121], [8.946, 5.006, 10.243], [3.062, 6.414, 21.117], [3.291, 4.054, 16.409], [5.089, 10.342, 19.054], [1.571, 7.939, 16.329], [3.01, 2.181, 10.585], [2.023, 1.423, 11.784], [10.419, 6.674, 21.121], [9.063, 4.045, 11.737], [6.14, 6.346, 15.055], [2.437, 9.265, 18.726], [1.059, 2.084, 13.304], [4.829, 4.937, 15.518], [4.626, 8.707, 16.952], [6.414, 2.845, 17.768], [8.221, 8.752, 18.754], [3.411, 0.129, 19.14], [3.353, 1.075, 20.631], [8.452, 8.929, 22.815], [8.254, 2.128, 21.762], [8.69, 3.618, 22.894], [5.005, 8.754, 14.184], [6.477, 6.577, 17.98], [3.102, 0.907, 13.125], [9.892, 9.507, 16.408], [8.537, 6.293, 19.585], [7.0, 0.773, 12.527], [2.125, 1.162, 14.562], [3.42, 1.535, 15.562], [7.1, 1.45, 17.432], [9.116, 2.262, 13.401], [2.312, 5.9, 18.642]]}, "structure_after_r2SCAN": {"cell_angstrom": [10.5, 10.5, 32.0], "elements": "Si O O O O Si Si O O O Si O Si O O Si Si O Si Si O O O O O O O Si O O Si O O O O O O O Si O Si Si O O Si O Si O O O O Si O O O O Si O O O Si O O Si O O Si O O Si Si Si O Hf Hf O O O O O O O O Hf O Hf O O O O O Hf O Hf O Hf O O O O O Hf Hf O O Hf Hf O O O O O Hf Hf O O O O Hf Hf O O O O Hf Hf O O O O Hf Hf O O Hf Hf O Hf Hf O O O Hf O O V V V O O O V O V V O O O O O V O O O O O V O V O V O O V O O O O O O O V O O O O", "tags": "000001011011011100101010101100101100001101100101011011011110000110100100221222121111112221212121122121112212111222111122122112111222222112212211111111111111111111111111111111111111111111", "positions_angstrom": [[2.89, 8.423, 5.94], [7.888, 6.806, 6.288], [8.286, 2.009, 7.267], [9.665, 8.575, 5.792], [4.387, 8.602, 5.365], [10.146, 3.217, 12.615], [6.776, 9.222, 8.822], [4.344, 3.98, 9.517], [3.879, 4.65, 14.065], [8.072, 8.752, 7.958], [8.496, 1.029, 12.578], [0.172, 8.612, 11.775], [1.938, 3.24, 7.007], [6.879, -0.001, 9.811], [9.933, 8.093, 14.242], [9.438, 8.681, 12.803], [1.843, 8.073, 8.481], [3.144, 2.26, 6.528], [6.905, 7.334, 11.241], [1.388, 6.0, 6.482], [5.703, 2.082, 10.719], [4.971, 0.527, 5.775], [8.656, 7.073, 17.106], [1.742, 9.541, 5.583], [10.386, 5.839, 10.702], [8.966, 5.626, 8.477], [8.1, 8.042, 12.129], [0.11, 8.911, 15.488], [0.643, 9.047, 7.94], [0.4, 2.81, 6.703], [9.777, 2.094, 10.045], [2.182, 4.626, 6.244], [2.994, 8.775, 12.39], [3.568, 6.725, 16.086], [7.006, 9.18, 5.53], [5.868, 2.868, 6.219], [1.496, 6.551, 8.013], [10.315, 5.756, 6.184], [1.719, 8.162, 11.619], [6.509, 8.008, 9.838], [8.16, 8.385, 6.363], [6.123, 0.582, 11.136], [0.51, 4.543, 13.003], [10.125, 0.452, 6.312], [8.85, 5.644, 6.853], [0.423, 2.6, 11.145], [0.329, 9.528, 6.402], [2.097, 8.107, 10.051], [4.987, 1.571, 8.279], [9.144, 3.414, 9.39], [1.718, 6.734, 12.377], [9.874, 1.693, 7.284], [8.894, 1.161, 11.001], [4.995, 10.028, 11.61], [2.157, 7.042, 5.505], [4.497, 3.061, 18.987], [4.591, 8.748, 12.516], [2.251, 4.734, 10.932], [5.504, 7.461, 12.086], [5.635, 9.435, 7.695], [4.702, 1.822, 6.686], [6.578, 3.609, 8.581], [3.113, 8.473, 7.557], [1.075, 5.426, 11.773], [7.43, 5.856, 10.82], [1.97, 3.516, 8.592], [2.834, 3.661, 9.925], [10.328, 1.296, 8.769], [8.047, 4.34, 6.389], [5.41, 2.785, 9.303], [7.188, 3.207, 7.111], [5.518, 9.542, 6.081], [2.455, 2.8, 24.751], [9.454, 1.33, 26.144], [5.468, 9.02, 18.477], [5.95, 2.799, 24.756], [4.199, 5.287, 26.521], [4.205, 7.728, 26.572], [2.193, 1.419, 18.017], [4.206, 10.536, 26.517], [0.961, 3.543, 18.361], [6.137, 3.952, 21.102], [4.237, 6.657, 22.794], [5.875, 10.602, 22.427], [0.699, 2.453, 15.794], [5.945, 5.511, 22.451], [9.451, 5.328, 24.564], [9.449, 8.051, 24.759], [9.459, 10.579, 24.56], [5.3, 6.275, 20.599], [0.707, 10.534, 26.515], [0.752, 8.264, 21.443], [2.452, 5.328, 24.565], [9.635, 5.594, 22.408], [9.452, 2.802, 24.758], [2.374, 10.996, 22.478], [7.588, 1.484, 22.99], [2.452, 8.049, 24.761], [7.7, 5.287, 26.52], [6.526, 8.723, 16.423], [5.957, 8.047, 24.753], [4.275, 2.853, 21.08], [2.395, 5.473, 22.503], [2.458, 9.564, 21.022], [0.706, 2.475, 26.567], [2.455, 1.329, 26.142], [9.516, 0.538, 22.472], [7.698, 7.732, 26.579], [1.027, 10.201, 14.998], [4.259, 9.386, 22.886], [2.628, 4.312, 20.686], [2.458, 10.574, 24.56], [5.953, 6.581, 26.148], [7.701, 3.917, 25.046], [4.123, 4.113, 22.799], [6.867, 4.242, 18.452], [4.208, 1.443, 22.603], [9.563, 9.692, 20.969], [5.951, 1.332, 26.147], [7.702, 9.167, 25.044], [8.843, 2.222, 20.958], [0.7, 5.284, 26.52], [7.706, 10.54, 26.512], [0.706, 4.315, 22.948], [2.503, 7.75, 17.662], [0.702, 9.165, 25.044], [6.108, 1.555, 20.978], [5.886, 9.103, 20.778], [0.685, 6.819, 22.915], [4.2, 2.48, 26.574], [4.201, 3.919, 25.046], [4.205, 9.165, 25.045], [0.696, 7.726, 26.573], [5.953, 10.577, 24.563], [9.448, 6.58, 26.149], [4.07, 8.003, 21.275], [7.573, 6.705, 22.352], [0.703, 3.917, 25.044], [2.449, 6.579, 26.151], [-0.014, 4.901, 20.523], [7.7, 2.48, 26.573], [5.954, 5.325, 24.565], [7.968, 8.313, 20.988], [0.68, 1.512, 22.517], [3.925, 8.004, 19.232], [1.846, 2.849, 16.923], [1.322, 4.734, 19.542], [5.056, 7.853, 15.611], [1.425, 0.127, 11.128], [9.182, 10.224, 13.188], [5.255, 3.763, 16.226], [8.153, 8.557, 17.179], [0.698, 9.533, 22.974], [6.366, 5.788, 19.214], [8.9, 5.034, 10.217], [2.31, 6.98, 21.104], [2.734, 4.231, 16.468], [4.286, 10.616, 18.982], [1.049, 7.968, 16.35], [2.965, 2.223, 10.694], [1.938, 1.432, 11.843], [9.652, 7.185, 21.022], [8.975, 4.051, 11.703], [5.688, 6.352, 15.185], [1.747, 9.416, 18.639], [0.925, 2.109, 13.311], [4.236, 5.022, 15.544], [4.141, 8.888, 16.882], [5.743, 3.04, 17.812], [7.624, 8.97, 18.841], [2.636, 0.309, 19.232], [2.661, 1.523, 20.606], [7.657, 9.451, 22.764], [7.446, 2.648, 21.696], [7.861, 4.122, 22.83], [4.822, 8.784, 14.165], [5.788, 6.85, 18.056], [2.895, 0.847, 13.271], [9.387, 9.542, 16.399], [7.729, 6.495, 19.741], [6.921, 0.778, 12.533], [1.842, 1.199, 14.638], [2.998, 1.678, 15.734], [6.397, 1.582, 17.68], [9.008, 2.32, 13.395], [1.709, 6.14, 18.64]]}, "notes_on_the_results": {"note": "This is one small cell. Its step scatters from cell to cell by 0.6 to 1.2 V, depending on the layer, so only the mean of many is a prediction. A state's shares are as the DFT code divides it among the atoms, and another division would give other shares. In 27 of the 111 cells in the mean, cutting 3 bonds or fewer would part the two films. The other 84 have a mean shift of −0.61 ± 0.08 V."}, "run_times": ["melt and quench of 2 cells with the learned potential PET-MAD, 64 runs (186 atoms): 2,496 to 8,073 s each on 4 vCPUs (AMD EPYC, Intel Xeon).", "r²SCAN relaxation, 127 runs (186 atoms): 136 to 1,476 s each on 16 vCPUs (AMD EPYC, Intel Xeon).", "HSE06 single point, 4 runs (186 atoms): 783 to 1,793 s each on 16 vCPUs (AMD EPYC, Intel Xeon)."]}